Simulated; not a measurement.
{"formula": "Ti3Zn2Al2", "space_group": "Immm", "property": "magnetic ground state among collinear orders", "method": {"name": "r²SCAN", "program": "dft", "known_error": "On metals with no moment on V to Ni or in an f shell in our tests, it told rightly whether a magnet has a net moment or is an antiferromagnet in 4 of 7, gave moments to 7 of 18 that have no magnetic order, and made weak magnets' moments several times too large. Its competing phases and elements may have used any of our builds. Put on one zero, their energies agreed within 0.13 meV per atom in nine of ten, but about one magnetic run in fifty ended in another state."}, "notes": ["The moments are spins alone, and a site's is that within a sphere whose radius is about 0.4 of its atom's shortest bond.", "A label such as Ti1 counts that element's sites, in the structure's order."], "caution": "Some of these results are doubtful; see the notes after them.", "structure": {"cell": {"a": 2.969, "b": 4.165, "c": 17.877}, "sites": [["Ti", "2a", 0, 0, 0], ["Ti", "4j", 0.5, 0, 0.2945], ["Zn", "4i", 0, 0, 0.4328], ["Al", "4j", 0.5, 0, 0.1416]], "relaxed_in": "r²SCAN", "starting_structure": "a calculated one from the Alexandria database"}, "values": {"magnetic_order": "antiferromagnetic", "kind_of_order_is_decided_in_this_method": true, "net_moment_μB_per_formula_unit": 0.0, "site_moments_μB": {"Ti1": [0.25, -0.25], "Ti2": [0.54, -0.54]}, "list_of_orders": [{"order": "the ground state's order (spins opposed in all of the Ti1–Ti1 pairs at 2.97 Å)", "energy_meV_per_magnetic_atom": -0.9}, {"order": "no moments", "energy_meV_per_magnetic_atom": 0}]}, "ground_state": {"method": "r²SCAN", "program": "dft", "energy_above_hull_meV_per_atom": 46}, "notes_on_the_results": {"notes": ["By their coarse meshes of k-points, the list's energies can be several meV off.", "Another structure of this formula, one from Alexandria in space group Cmmm, lies 33 meV per atom below the crystal.", "Spins are opposed in all of the Ti2–Ti2 pairs at 2.97 Å and in half at 3.01 Å. The spins form (101) layers 1.2 to 1.7 Å apart, two up and two down. Only some starts reach its moments, and DFT often gives such a metal moments that the real one lacks, so this one's may not be real.", "This is the lowest state found from eight collinear starts. The list's distances and energies, per magnetic atom, are from rougher runs with fewer k-points, on the structure relaxed from parallel spins. With the two compared states relaxed and with the full k-points, this state lies 4.1 meV per magnetic atom below the state without moments. The atoms that count as magnetic here are 2/3 of the Ti.", "In its magnetic order, a distortion strains the crystal by up to 1.3% and shifts atoms by up to 0.08 Å, which is averaged out in the structure that is given."]}}